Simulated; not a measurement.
{"formula": "BaPt(PO4)2", "space_group": "C2/m", "property": "electric field gradients and quadrupole couplings", "method": {"name": "r²SCAN", "program": "dft", "known_error": "In our tests on 74 crystals, 83 quadrupole couplings of various elements lay typically 10% from the measured ones, and within 25% four times in five, though small ones can be far off."}, "notes": ["The gradients are for atoms at rest. Vzz is the tensor's principal value of largest size. A coupling is the size of eQVzz/h, for the isotope's tabulated quadrupole moment Q (Stone, IAEA, INDC(NDS)-0833, 2021). A site's number counts its element's sites in the structure's order.", "Spin–orbit coupling is left out, which can move the gradients at and beside Pt. In our tests it moved some heavy elements' by next to nothing, and Bi's in Bi₂Se₃ by over half.", "The remaining notes are on the crystal's structure and ground state.", "In our tests on compounds of Rh, Ir, Pd, Pt or Au with oxygen or a halogen, the gap in r²SCAN was typically 30 to 50% narrower than HSE06's, which may itself be too wide."], "values": {"sites": {"Ba": {"Vzz_1e21_V_per_m2": -15.2, "asymmetry": 0.19, "isotope": "137Ba", "quadrupole_coupling_size_MHz": 86.5, "highest_NQR_line_MHz": 43.5}, "Pt": {"Vzz_1e21_V_per_m2": null}, "P": {"Vzz_1e21_V_per_m2": -2.64, "asymmetry": 0.13}, "O1": {"Vzz_1e21_V_per_m2": 14.3, "asymmetry": 0.63, "Vzz_axis": "at 26° to its shortest bond (to P)", "isotope": "17O", "quadrupole_coupling_size_MHz": 8.84, "highest_NQR_line_MHz": 2.49}, "O2": {"Vzz_1e21_V_per_m2": 7.9, "asymmetry": 0.16, "Vzz_axis": "towards a neighbouring P", "isotope": "17O", "quadrupole_coupling_size_MHz": 4.89, "highest_NQR_line_MHz": 1.46}, "O3": {"Vzz_1e21_V_per_m2": 13.1, "asymmetry": 0.67, "Vzz_axis": "at 30° to its shortest bond (to P)", "isotope": "17O", "quadrupole_coupling_size_MHz": 8.11, "highest_NQR_line_MHz": 2.26}}}, "structure": {"cell": {"a": 8, "b": 5.206, "c": 7.832, "beta": 95.35}, "sites": [["Ba", "2a", 0, 0, 0], ["Pt", "2c", 0, 0, 0.5], ["P", "4i", 0.3742, 0, 0.6984], ["O", "4i", 0.2476, 0, 0.5405], ["O", "4i", 0.3147, 0, 0.8761], ["O", "8j", 0.0109, 0.2572, 0.311]], "relaxed_in": "r²SCAN", "starting_structure": "a calculated one, made by putting other elements into a structure from the Materials Project or the Crystallography Open Database and relaxing it with the learned potential PET-OMat"}, "ground_state": {"method": "r²SCAN", "program": "dft", "energy_above_hull_meV_per_atom": 0, "magnetic_order": "none"}, "notes_on_the_results": {"notes": ["In 10²¹ V/m², Vzz comes out as −5.26 (asymmetry 0.25) at Pt. That isn't given as a value, since it's what is left of large parts that cancel, on which our codes have disagreed.", "By Löwdin's projections, O1's p orbital along the axis of Vzz holds 1.47 electrons, and the two across it 1.79 each on average; O2's p orbital along the axis of Vzz holds 1.56 electrons, and the two across it 1.75 each on average; O3's p orbital along the axis of Vzz holds 1.48 electrons, and the two across it 1.78 each on average. These counts move charge from anions to cations, so they compare only between sites with like neighbours, and to about 0.03 electron. In our tests such counts followed large changes of a gradient, but not always those of about 10%."]}, "run_times": {"this_property": ["r²SCAN single point with electric field gradients (12 atoms, 256 k-points): 12 s on 4 vCPUs (AMD EPYC).", "r²SCAN single point (12 atoms, 256 k-points): 16 s on 4 vCPUs (AMD EPYC).", "Together these used 1.9 vCPU-minutes."]}}